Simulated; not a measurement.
{"property": "core-level binding energies and their shifts (XPS)", "surface": "dried amorphous SiO₂, with strained, exposed Si and 1.4 free OH per nm²", "species": "Hf(OMe)4 (tetramethoxohafnium), adsorbed whole. Its Hf is bonded to 1 O of the surface; 2 of its O are each bonded to 1 Si of the surface.", "structure_from": "r²SCAN+rVV10 in our DFT code relaxed it, after a search with a learned potential. It's the lowest structure found in which the adsorbate stays whole, but the search also met a lower product of a reaction.", "series": ["Core levels after adsorption of compounds of Hf on dried amorphous SiO₂, with strained, exposed Si and 1.4 free OH per nm², changing the ligands", "Core levels after adsorption of Hf(OMe)4 on amorphous SiO₂, changing how the surface is ended"], "slab": "The slab was cut from a glass that the learned potential PET-MAD-S 1.6 quenched from the melt, and that r²SCAN+rVV10 relaxed to zero stress. Its lower part is held, and the cut bonds there are capped with H or OH. That potential chose which silanols to condense, and annealed the top, and r²SCAN+rVV10 then chose among several forms. Here its cell has 62 O, 29 Si, 20 H, Hf and 4 C in all, on 1.45 nm², which makes 0.69 of the added species per nm². This is one patch of 1.5 nm² of one glass, whose sites differ from each other and from other patches'. It has strained small rings, and hollows about 5 Å deep. Its two silanols are a vicinal pair, with no hydrogen bond. One top Si is strongly flattened, and may be unusually reactive. The clean face is metastable, as a rearranged form of a slab of 95 atoms lies about 2.4 eV lower in r²SCAN+rVV10.", "definition": "A binding energy is the energy that takes one electron out of that atom's core shell, with the other electrons relaxed and the nuclei held, as in the main line of an X-ray photoelectron spectrum (XPS). It counts from the clean face's vacuum level, with the substrate's own lines held where they are on the clean face, as spectra are aligned in practice. A measured spectrum counts from the sample's Fermi level, and so lies several eV lower, so it's the distances between the lines here, the substrate's included, that compare with one. A shift is this line less the other, so that a positive one is a higher binding energy. Its initial-state part is the change in the depth of the shell's Kohn–Sham level without a hole, and its final-state part is the rest, which is negative where the hole is better screened. Satellites, multiplets and vibrations are left out.", "method": "Plane-wave PAW DFT in VASP 6.6.1, in r²SCAN, HSE06 and PBEsol, all on that one structure, with a cutoff of 450 eV, real-space projectors, Gaussian smearing of 0.05 eV, the Γ point, and the Coulomb kernel cut off across the vacuum. The PAW files are O, Si_GW, H, Hf_sv_GW and C. Each energy is the difference of two self-consistent total energies, with and without the hole (ΔSCF). The hole is spherical and has no spin, and the rest of the core is frozen. The runs have no spin. The electron leaves the slab. Our own classical correction turns the thin slab, with a hole in every cell, into a thick solid with one hole. It treats the hole as a charge in a layered dielectric (after Komsa and Pasquarello, Phys. Rev. Lett. 110, 095505, 2013), whose permittivity is the slab's own answer to a field in r²SCAN. With a hole the bands' fillings are held, with few or no empty bands, so VASP's warnings of too few bands and of their order are expected. The energy is minimised until a step gains under 3 meV, or for at most 16 steps (twice, if those still gain over 30), in PBEsol from the ground state's orbitals, and then in each other functional from the last one's. That aims at the state which grows out of the ground state, though where the hole pulls an empty level down, electrons can drift into it. Charges are Bader's, from critic2, and count the hole's own. They're only a rough guide to a shift, since a hole makes its atom's basin swell, and the border between two atoms of one element moves easily. So a species' gain of Bader electrons overstates what the hole draws from the slab, most of all where its atom is bonded to the surface. A bond here is a distance within about 0.4 Å of the sum of two covalent radii.", "scale": "The calculation gives only differences, so each functional is made to match one measured line of each element, which no shift depends on: Hf 4f7/2 at 14.2 eV from the Fermi level in hafnium (as given by the X-Ray Data Booklet), with HSE06 made to match r²SCAN on HfCl4 gas instead; O 1s at 539.9 eV in H2O gas (as given by Ozaki et al., 2016); C 1s at 290.84 eV in CH4 gas (as given by Wang and Chong, 2025); Si 2p3/2 at 107.1 eV in SiH4 gas (our estimate from the 107.3 eV that Ozaki et al., 2016 give for Si 2p, which we take for the doublet's centre). ", "known_errors": "Our lab check was on OH, water and small molecules on oxides, half of them on TiO₂. r²SCAN missed 14 measured shifts between two lines of one element in one sample by 0.30 eV on average, or 11% of their mean size (HSE06 by 0.31 eV and PBEsol by 0.29 eV), and by 1.1 at most, and had the right sign in 14 of the 14 of 0.2 eV or more. It missed 4 distances between lines of unlike elements by 0.34 eV on average, or 0.16% (HSE06 by 0.26 eV and PBEsol by 0.53 eV), and by 0.5 at most. That met our own marks. It had no case like this one, with such a species on this sort of substrate, so these values' errors may be larger. A transition metal's own line in a compound is less sure: r²SCAN missed 6 measured shifts of Ti, Cr, Fe and Co between gases by 0.45 eV on average, or 18% (HSE06 by 0.30 eV). The scale of Hf is set in a metallic crystal, and carries over to other materials less well. On such scales r²SCAN's binding energies of gases were off from measurements by -0.1 to +0.1 eV for Sn, -1.2 to -0.3 eV for Ti, -1.1 to -0.3 eV for Cr, +0.3 to +0.4 eV for Fe and +0.2 to +0.9 eV for Co (at most 0.3%), and no other element was tested. A distance between such a line and another element's has that error too, and shifts between like compounds should be surer. On the molecules by which we chose the PAW files, r²SCAN's shifts differed on average from those of all-electron PySCF, whose whole core relaxes, by 0.04 eV for Hf (2%; 3 molecules; 0.25 eV in the final-state part alone), 0.03 eV for O (2%; 8 molecules; 0.05 eV in the final-state part alone), 0.05 eV for C (1%; 10 molecules; 0.03 eV in the final-state part alone) and 0.18 eV for Si (7%; 6 molecules; 0.11 eV in the final-state part alone). In tests on a few insulators and semiconductors, a line moved by 0.03 eV on average and 0.16 at most with the holes twice as far apart, at the same coverage (21 holes, in PBEsol); by 0.03 eV on average and 0.10 at most with a thicker slab (9 holes, in PBEsol); by 0.01 eV on average and 0.08 at most with a finer k-mesh (15 holes, in PBEsol); by 0.03 eV on average and 0.13 at most with a cutoff of 600 eV and exact projectors (9 holes, in r²SCAN). Between our thin slabs of one compound, the distance of the substrate's own lines from each other varies by up to about 0.4 eV (0.7 in SrTiO₃). No shift of a surface species from a free molecule was checked against measurements, and such a one also has the error of the face's vacuum level. The lines are for this coverage, and include the field of the species in the other cells. In three PBEsol tests outside metals, a quarter of the coverage moved a line by 0.14 to 0.37 eV, or 14 to 27% of the species' change to the vacuum level. A line also depends on its structure: bonds 0.02 Å shorter moved one molecule's Hf 4f by 0.22 eV.", "substrate": {"about": "Its own lines are of a hole on one atom near the clean slab's middle, which is only 5 Å under its outermost atoms, moved by their initial-state shifts to the mean of that element's atoms there.", "binding_energy_eV": {"Si 2p3/2": {"r²SCAN": 108.81, "HSE06": 108.85, "PBEsol": 108.57}, "O 1s": {"r²SCAN": 538.17, "HSE06": 538.16, "PBEsol": 538.18}}, "standard_deviation_of_those_atoms'_levels_in_r²SCAN_eV": {"Si": 0.18, "O": 0.16}, "electronic_permittivity_in_the_slab's_middle_in_r²SCAN": 2.3, "change_of_the_vacuum_level_from_the_clean_face's_in_r²SCAN_eV": -1.27}, "lines": [{"line": "Hf 4f7/2", "atom": "Hf1", "which_is": "Hf in Hf(OMe)4, bonded to 4 O, and to O of the surface", "atoms_like_it_with_itself": 1, "bond_lengths_ang": {"O": [1.9, 1.91, 2.09, 2.14], "surface O": [2.07]}, "height_over_the_clean_face's_outermost_heavy_atom_ang": 1.3, "binding_energy_eV": {"r²SCAN": 23.04, "HSE06": 23.09, "PBEsol": 22.66}, "shifts": [{"from": "free Hf(OMe)4's Hf bonded to 4 O", "eV": {"r²SCAN": 1.51, "HSE06": 1.54, "PBEsol": 1.45}, "initial-state_part_in_r²SCAN_eV": 2.22, "final-state_part_in_r²SCAN_eV": -0.71}], "in_r²SCAN": {"bader_charge_without_and_with_the_hole_e": [2.58, 2.71], "species'_gain_of_bader_electrons_with_the_hole": 0.22, "correction_for_the_hole's_images_already_included_eV": 2.46}}, {"line": "O 1s", "atom": "O2", "which_is": "O in Hf(OMe)4, bonded to C and Hf, and to Si of the surface", "atoms_like_it_with_itself": 1, "bond_lengths_ang": {"C": [1.43], "Hf": [2.09], "surface Si": [1.85]}, "height_over_the_clean_face's_outermost_heavy_atom_ang": 0.8, "binding_energy_eV": {"r²SCAN": 538.86, "HSE06": 538.9, "PBEsol": 538.95}, "shifts": [{"from": "the substrate's own line", "eV": {"r²SCAN": 0.7, "HSE06": 0.74, "PBEsol": 0.77}, "initial-state_part_in_r²SCAN_eV": 1.05, "final-state_part_in_r²SCAN_eV": -0.35}, {"from": "free Hf(OMe)4's O bonded to C and Hf", "eV": {"r²SCAN": 1.98, "HSE06": 2.02, "PBEsol": 1.95}, "initial-state_part_in_r²SCAN_eV": 2.57, "final-state_part_in_r²SCAN_eV": -0.59}], "in_r²SCAN": {"bader_charge_without_and_with_the_hole_e": [-1.33, -0.78], "species'_gain_of_bader_electrons_with_the_hole": 0.14, "correction_for_the_hole's_images_already_included_eV": 2.42}}, {"line": "O 1s", "atom": "O3", "which_is": "O in Hf(OMe)4, bonded to C and Hf, and to Si of the surface", "atoms_like_it_with_itself": 1, "bond_lengths_ang": {"C": [1.44], "Hf": [2.14], "surface Si": [1.75]}, "height_over_the_clean_face's_outermost_heavy_atom_ang": 0.2, "binding_energy_eV": {"r²SCAN": 539.39, "HSE06": 539.42, "PBEsol": 539.44}, "shifts": [{"from": "the substrate's own line", "eV": {"r²SCAN": 1.22, "HSE06": 1.26, "PBEsol": 1.26}, "initial-state_part_in_r²SCAN_eV": 1.51, "final-state_part_in_r²SCAN_eV": -0.29}, {"from": "free Hf(OMe)4's O bonded to C and Hf", "eV": {"r²SCAN": 2.5, "HSE06": 2.55, "PBEsol": 2.43}, "initial-state_part_in_r²SCAN_eV": 3.03, "final-state_part_in_r²SCAN_eV": -0.53}], "in_r²SCAN": {"bader_charge_without_and_with_the_hole_e": [-1.35, -0.79], "species'_gain_of_bader_electrons_with_the_hole": 0.14, "correction_for_the_hole's_images_already_included_eV": 2.37}}, {"line": "C 1s", "atom": "C4", "which_is": "C in Hf(OMe)4, bonded to 3 H and O", "atoms_like_it_with_itself": 4, "bond_lengths_ang": {"H": [1.09, 1.09, 1.09], "O": [1.41]}, "height_over_the_clean_face's_outermost_heavy_atom_ang": 2.9, "binding_energy_eV": {"r²SCAN": 292.78, "HSE06": 292.83, "PBEsol": 292.7}, "shifts": [{"from": "free Hf(OMe)4's C bonded to 3 H and O", "eV": {"r²SCAN": 0.81, "HSE06": 0.82, "PBEsol": 0.76}, "initial-state_part_in_r²SCAN_eV": 1.38, "final-state_part_in_r²SCAN_eV": -0.57}], "in_r²SCAN": {"bader_charge_without_and_with_the_hole_e": [0.6, -0.53], "species'_gain_of_bader_electrons_with_the_hole": 0.1, "range_of_the_like_atoms'_initial-state_shifts_from_this_one_eV": [-0.05, 0.45], "correction_for_the_hole's_images_already_included_eV": 2.6}}, {"line": "O 1s", "atom": "O5", "which_is": "O in Hf(OMe)4, bonded to C and Hf", "atoms_like_it_with_itself": 2, "bond_lengths_ang": {"C": [1.41], "Hf": [1.91]}, "height_over_the_clean_face's_outermost_heavy_atom_ang": 2.2, "binding_energy_eV": {"r²SCAN": 537.94, "HSE06": 537.94, "PBEsol": 538.01}, "shifts": [{"from": "the substrate's own line", "eV": {"r²SCAN": -0.23, "HSE06": -0.22, "PBEsol": -0.16}, "initial-state_part_in_r²SCAN_eV": 0.23, "final-state_part_in_r²SCAN_eV": -0.46}, {"from": "free Hf(OMe)4's O bonded to C and Hf", "eV": {"r²SCAN": 1.05, "HSE06": 1.06, "PBEsol": 1.01}, "initial-state_part_in_r²SCAN_eV": 1.74, "final-state_part_in_r²SCAN_eV": -0.69}], "in_r²SCAN": {"bader_charge_without_and_with_the_hole_e": [-1.2, -0.69], "species'_gain_of_bader_electrons_with_the_hole": 0.12, "range_of_the_like_atoms'_initial-state_shifts_from_this_one_eV": [0.0, 0.13], "correction_for_the_hole's_images_already_included_eV": 2.51}}, {"line": "Si 2p3/2", "atom": "Si6", "which_is": "surface Si bonded to 4 O, and to O of the species", "atoms_like_it_with_itself": 2, "bond_lengths_ang": {"O": [1.66, 1.67, 1.71, 1.75], "species O": [1.85]}, "height_over_the_clean_face's_outermost_heavy_atom_ang": -1.1, "binding_energy_eV": {"r²SCAN": 109.17, "HSE06": 109.25, "PBEsol": 108.92}, "shifts": [{"from": "the substrate's own line", "eV": {"r²SCAN": 0.36, "HSE06": 0.4, "PBEsol": 0.34}, "initial-state_part_in_r²SCAN_eV": 0.61, "final-state_part_in_r²SCAN_eV": -0.25}], "in_r²SCAN": {"bader_charge_without_and_with_the_hole_e": [3.23, 3.37], "range_of_the_like_atoms'_initial-state_shifts_from_this_one_eV": [0.0, 0.34], "correction_for_the_hole's_images_already_included_eV": 2.28}}, {"line": "O 1s", "atom": "O7", "which_is": "surface O bonded to 2 Si, and to Hf of the species", "atoms_like_it_with_itself": 1, "bond_lengths_ang": {"Si": [1.67, 1.88], "species Hf": [2.07]}, "height_over_the_clean_face's_outermost_heavy_atom_ang": -0.8, "binding_energy_eV": {"r²SCAN": 537.62, "HSE06": 537.65, "PBEsol": 537.69}, "shifts": [{"from": "the substrate's own line", "eV": {"r²SCAN": -0.55, "HSE06": -0.51, "PBEsol": -0.49}, "initial-state_part_in_r²SCAN_eV": 0.04, "final-state_part_in_r²SCAN_eV": -0.59}], "in_r²SCAN": {"bader_charge_without_and_with_the_hole_e": [-1.52, -0.89], "correction_for_the_hole's_images_already_included_eV": 2.31}}], "agreement_of_the_functionals": {"shifts_whose_sign_they_agree_on": 10, "shifts_whose_sign_they_disagree_on": 0, "their_mean_span": "0.07 eV, or 6% of the shifts' mean size"}, "clean_face's_top_atoms'_binding_energies_in_r²SCAN_eV": ["O bonded to H and Si, 0.3 Å deep: 538.64", "Si bonded to 4 O, 1.1 Å deep: 109.34", "O bonded to 2 Si, 1.6 Å deep: 537.91"], "structure": {"about": "In Å, with z along the outward normal. The atoms with lines are numbered, and the rest of the species and the slab's nearest atoms follow.", "cell_ang": [[12.048, 0.0, 0.0], [-0.184, 12.041, 0.0], [0.0, 0.0, 24.0]], "atoms": ["Hf1 0.00 0.00 0.00", "O2 -1.63 1.22 -0.49", "O3 1.39 -1.23 -1.08", "C4 1.85 2.11 1.60", "O5 -0.83 -1.44 0.94", "Si6 -1.34 1.29 -2.32", "O7 0.02 0.37 -2.03", "C -2.43 2.13 0.26", "H -2.16 3.16 -0.01", "H -3.48 1.95 0.04", "H -2.24 1.97 1.32", "C -1.58 -2.63 0.87", "H -1.20 -3.29 0.08", "H -1.51 -3.16 1.83", "H -2.63 -2.41 0.66", "O 1.03 1.02 1.23", "H 2.75 1.73 2.09", "H 1.32 2.75 2.30", "H 2.14 2.69 0.72", "C 2.16 -2.30 -0.51", "H 2.17 -2.17 0.57", "H 1.72 -3.26 -0.77", "H 3.18 -2.25 -0.90", "O -1.66 1.67 -3.91", "O -0.71 2.85 -2.01", "Si 0.84 -1.17 -2.74", "O -2.49 -0.03 -2.41", "O 1.66 -0.08 -3.70", "O -0.70 -1.92 -2.66", "O 1.83 -2.47 -3.23", "O 3.54 -8.25 -1.24", "O -1.40 5.36 -1.75", "Si -1.00 1.12 -5.25", "H 4.47 -8.18 -1.03", "O -3.55 -2.50 -2.26", "Si -2.32 -1.56 -2.90", "Si -0.35 4.35 -2.49", "O -0.67 -0.47 -5.12", "O 3.71 -5.66 -1.79", "Si 2.99 -2.88 -4.29", "O 3.98 -4.07 -3.77", "Si 1.78 0.71 -5.10"]}, "run_times": ["the ground state of a slab in VASP, in PBEsol and then r²SCAN and then HSE06, with its answer to a field (116 atoms): 1,686 s on 16 vCPUs (AMD EPYC).", "a core hole of a slab in VASP, in PBEsol and then r²SCAN and then HSE06, 7 runs (116 atoms): 533 to 1,110 s each on 16 vCPUs (AMD EPYC)."]}